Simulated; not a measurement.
{"series": "the O 1s line of O that is bonded to one Si and one W at an interface, from that of the amorphous SiO₂ there, by the stack", "what_changes": "the stack, and the atom's own place and strain", "about": "These values are gathered from the members' own records, and the series may have further members that aren't given here. A pair of members is compared in the methods that have both. The methods disagree on it if two put it in opposite orders, each by more than any stated margin, and it's otherwise too close to tell if one is within that margin. Signs are counted likewise. A percentage is null where the mean size is within the margin. Agreement between methods doesn't show that they're right.", "quantities": [{"quantity": "its shift, in eV", "methods_and_checks": ["XPS binding energies by ΔSCF in VASP 6.6.1, with plane waves to 420 eV and PAW potentials, in the meta-GGA r²SCAN, the meta-GGA LAK and the GGA PBEsol, each self-consistent. A binding energy is the total energy with one core electron taken from one atom, less the ground state's, with the atoms held. The valence electrons relax about the hole. The hole is spherical and has no spin, and the other core electrons are frozen, so there are no multiplets, spin–orbit splittings, satellites or widths. The structures were relaxed beforehand in our DFT code's r²SCAN. The runs have the one k-point (¼, ¼, 0), 0.2 eV of Gaussian smearing and no spin. The electron goes to the Fermi level, so the cell stays neutral. The hole's periodic images are removed by this study's own model of a Gaussian charge between grounded plates, with the oxide's calculated optical permittivity. The metal's electrons screen the hole, partly on its own atom, whose gain is counted in the bands within about 1 eV of the Fermi level. Holes are made only in the metal and within about 5.5 Å of it, since in so small a cell a further one and its images can pull the oxide's conduction band down to the Fermi level. Each binding energy is calculated as a difference from the same line in a gas, and put on an absolute scale by the measured O 1s at 539.9 eV in H₂O (as given in Huang, J. Chem. Theory Comput., 20, 7990, 2024). A shift uses no measured value. Against measurements, this study's HSE06 values (r²SCAN's at metals) were off on average by 0.32 eV (28.4%) in 55 shifts of atoms at interfaces or defects (with the right sign in 50 of the 51 of 0.3 eV or more), 0.33 eV (12.1%) in 16 shifts between layers (with the right sign in 16 of the 16 of 0.3 eV or more) and 0.42 eV (42% of a typical shift of 1 eV) in 38 lines counted from another element's or from a metal's Fermi level. Our marks are 25% with nine right signs in ten for each of the first two groups, and 0.5 eV for the third. By those, the first misses. Without GeO₂'s values, whose miss led us to change Ge's PAW file, the first group was 0.29 eV (26.6%) off, and the first misses. 49 more measured values have no calculated one. A measured peak's assignment to a bonding is itself often inferred, and some were measured on another shell, as Ga's and Ge's 3d. Of the shifts in the first two groups, O's 12 were 0.50 eV (32.1%) off. As a test of the frozen core, HSE06's shifts between gas molecules were set against all-electron ΔSCF in PySCF: O 1s was, on average over 15 shifts, 0.02 eV (1%) off. Each value is one atom's, in one small model, and atoms of one bonding differ by a few tenths of an eV in a glass. The core is frozen but for the hole."], "members": [{"member": "O123 in a stack of amorphous SiO₂ between W(110) electrodes with 1.8 more O per nm², 2.1 Å into the amorphous SiO₂ from the electrode's outer plane at interface 2", "note": "At a gate the oxide's mean line has the screening of up to three holes, which the metal screens unevenly, so it's uncertain by a few tenths of an eV.", "r²SCAN": -2.55, "LAK": -2.62, "PBEsol": -2.36}, {"member": "O138 in a stack of amorphous SiO₂ between W(110) electrodes with 1.8 more O per nm², 2.2 Å into the amorphous SiO₂ from the electrode's outer plane at interface 1", "note": "At a gate the oxide's mean line has the screening of up to three holes, which the metal screens unevenly, so it's uncertain by a few tenths of an eV.", "r²SCAN": -1.68, "LAK": -1.71, "PBEsol": -1.56}], "agreement": {"margin": 0.1, "all methods": {"on_each_member's_sign": {"agree": 2, "disagree": 0}, "on_each_pair's_order": {"agree": 1, "disagree": 0}}, "LAK against r²SCAN": {"on_each_member's_sign": {"agree": 2, "disagree": 0}, "on_each_pair's_order": {"agree": 1, "disagree": 0}, "mean_difference": -0.05, "mean_absolute_difference_as_percent_of_the_mean_size": 2.4, "mean_absolute_difference_in_changes_between_members_as_percent_of_their_mean_size": 4.6}, "PBEsol against r²SCAN": {"on_each_member's_sign": {"agree": 2, "disagree": 0}, "on_each_pair's_order": {"agree": 1, "disagree": 0}, "mean_difference": 0.155, "mean_absolute_difference_as_percent_of_the_mean_size": 7.3, "mean_absolute_difference_in_changes_between_members_as_percent_of_their_mean_size": 8.0}}}]}